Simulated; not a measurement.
{"formula": "AgI3O8", "space_group": "Pnc2", "property": "point defect", "of": {"defect": "C on O's site", "site": ["O", "4c", 0.4188, 0.2387, 0.4379]}, "method": {"name": "r²SCAN supercell at one k-point, searched from several starting structures in PBEsol, corrected for its size, and set against HSE06's band edges", "program": "VASP 6.6.1, with our DFT code for the band edges and the permittivity, and pydefect 0.10.1 for the correction", "known_error": "Twenty-four acceptors' levels were 0.26 eV from measured ones on average, and mostly too deep; formation energies were 0.5 eV off for Schottky and Frenkel pairs, nearly all in halides, and a like calculation of neutral oxygen vacancies was 0.8 eV off."}, "notes": ["The band edges are HSE06's, by our DFT code, 3.7 eV apart. Aligned by the mean electrostatic potential, HSE06's valence-band top lies 0.85 eV below r²SCAN's, and its conduction-band bottom 0.33 eV above r²SCAN's, whose gap is 2.55 eV with the supercell's settings. These values leave out spin–orbit coupling, which narrows the ground state's gap by 0.22 eV. Unless it is said below, a deep level stays put while those edges move, so its depth changes by that edge's shift.", "The remaining notes are on the crystal's structure and ground state.", "r²SCAN puts Cu's and Ag's filled d levels too high, so such a compound's gap is typically 0.8 to 1.5 eV too narrow, and can close.", "With spin–orbit coupling a gap in r²SCAN is usually too narrow, so it needn't be nearer the real one than the gap without."], "caution": "Some of these results are doubtful; see the notes after them.", "structure": {"cell": {"a": 8.19, "b": 8.168, "c": 11.74}, "sites": [["Ag", "2a", 0, 0, 0], ["Ag", "2b", 0.5, 0, 0.028], ["I", "2a", 0, 0, 0.5731], ["I", "2b", 0.5, 0, 0.4507], ["I", "4c", 0.2542, 0.2192, 0.8221], ["I", "4c", 0.2717, 0.7445, 0.705], ["O", "4c", 0.0526, 0.1655, 0.67], ["O", "4c", 0.079, 0.2454, 0.4124], ["O", "4c", 0.2348, 0.5689, 0.6152], ["O", "4c", 0.2336, 0.5903, 0.0877], ["O", "4c", 0.2755, 0.0031, 0.8461], ["O", "4c", 0.3331, 0.5445, 0.8531], ["O", "4c", 0.4188, 0.2387, 0.4379], ["O", "4c", 0.4876, 0.7382, 0.1822]], "relaxed_in": "r²SCAN", "starting_structure": "a measured one from the Crystallography Open Database"}, "values": {"stable_charges": null, "transition_levels": null, "formation_energy_with_fermi_level_at_valence_band_top_eV": null, "formation_energy_with_fermi_level_in_mid_gap_eV": null}, "ground_state": {"method": "r²SCAN", "program": "our DFT code", "energy_above_hull_meV_per_atom": 0, "magnetic_order": "none"}, "notes_on_the_results": {"notes": ["Charges from +2 to −2 were calculated, in a supercell of 96 atoms whose images lie 11.6 Å apart. There, at one mean-value k-point, away from Γ, VASP relaxed 20 defect structures with PBEsol, and then, with r²SCAN, the best at each charge that the defect held. A relaxation stops, often at its first step in the second functional, once it is predicted to gain under 4 meV more in the first or 8 meV in the second, and that gain is counted. One that runs out of steps may have up to 50 meV left. The size correction (after Kumagai and Oba) uses a static permittivity of 8 to 22 by axis. Of three sites it is on the one that is lowest at a charge of −2, by 0.04 and 0.31 eV in PBEsol. Its other charges were started only there, and on another site its levels may differ. Of the eight sites that O has, only three were calculated.", "The defect's levels aren't settled, since at a charge of +2 and 0 a run didn't finish or didn't settle.", "The study goes on without counting those runs of the defect, so none of the numbers below is settled. As the Fermi level rises through the gap, the defect's charge goes from +2 to +1, then 0, then −2. (+2/+1) lies 1.26 eV above the valence-band top and 2.47 eV below the conduction-band bottom. (+1/0) lies 1.50 eV above the valence-band top and 2.23 eV below the conduction-band bottom. (0/−2) lies 1.77 eV above the valence-band top and 1.96 eV below the conduction-band bottom. It takes more than one electron at once (negative U), and there the charge −1 lies 0.12 eV higher with its hole self-trapped (and its self-interaction taken out).", "At a charge of −2, it has 1 O at 1.15 Å, where O had 2 I at 1.95 to 2.07 Å (of which 2 I are now 2.50 to 2.89 Å away), and lies 1.8 Å off the site, and one O atom has moved 1.9 Å away from the defect's site. At a charge of 0, it has 1 O at 1.14 Å, where O had 2 I at 1.95 to 2.07 Å (of which 2 I are now 2.56 to 2.99 Å away), and lies 2.0 Å off the site, and one I atom has moved 1.2 Å away from the defect's site. At a charge of +1, with one unpaired electron and 83% of the atoms' spin on one I, two O and one Ag, it has 1 O at 1.13 Å, where O had 2 I at 1.95 to 2.07 Å (of which 2 I are now 2.64 to 2.98 Å away), and lies 1.9 Å off the site, and 2 I atoms have moved 1.1 to 1.2 Å off their sites. At a charge of +2, it has 1 O at 1.14 Å, where O had 2 I at 1.95 to 2.07 Å (of which 2 I are now 2.67 to 2.80 Å away), and lies 1.7 Å off the site, and one I atom has moved 1.4 Å away from the defect's site.", "Formation energy, not settled: 7.70 eV with the Fermi level in mid-gap (5.14 eV at the valence-band top and 3.98 eV at the conduction-band bottom), with chemical potentials, counted from the elements at 0 K, of −4.09 eV for C and 0.00 eV for O, in equilibrium with solid AgIO₃ from the Materials Project and solid CO₂ from the Materials Project. By these energies the crystal can't form from I₂ and O₂ at 1000 K and 1 bar (−1.06 eV for I and −1.10 eV for O), so the growth that needs the least of those gases is taken, whether or not it is the best.", "At a charge of −1 the defect can capture an electron from the conduction-band bottom, which frees 2.08 eV. Its luminescence isn't settled, since its levels aren't, so these numbers are only for information. The atoms then move, by 8.8 amu^½ Å in mass-weighted distance, and give 0.73 eV to phonons, so the emission peaks at 1.35 eV. Of that relaxation, 0.31 eV is the correction for the cell's size, mostly for the ions' polarisation beyond it. The motion and its forces are only those within the cell. By the forces that set off that motion, the phonons' mean energy is 51 meV, and so the Huang–Rhys factor is 14. That makes the band 0.45 eV wide at half its height in the cold, and 0.52 eV at 300 K. The two states' parabolas cross 0.63 eV up, which is the classical barrier to capture without light. Any error in HSE06's gap passes into these energies. This capture is at the level (−1/−2), 1.64 eV above the valence-band top and 2.08 eV below the conduction-band bottom. That isn't among the levels above, since the state at a charge of −1 misses being stable by 0.12 eV where it comes nearest. In that state the hole traps itself. 33% of its orbital is on one I, with 48% in all on two O and 6% on one Ag nearby. The I's 2 bonds to O, of 1.88 Å, shorten by 0.05 Å. The I moves 0.21 Å relative to those neighbours. Another bond of 2.33 Å, between one I and one O, lengthens by 0.31 Å.", "At a charge of +2 and 0 at least one starting structure didn't settle, or rearranged the whole cell, and is left out.", "At a charge of 0 it has moved so far that it is really an interstitial beside a vacancy. Only the nearest neighbours are listed, so longer bonds may be left out.", "The remaining notes are on the crystal's structure and ground state.", "The ground state's band edges weren't searched for again with spin–orbit coupling, so its gap with that may be too wide."]}, "run_times": {"this_property": ["Our DFT code, r²SCAN single point (48 atoms, 18 k-points): 40 s on 4 vCPUs (AMD EPYC).", "Our DFT code, HSE06 single point with band energies (48 atoms, 18 k-points, bands at 2 k-points): 9.1 min on 32 vCPUs (AMD EPYC).", "Our DFT code, r²SCAN single point with band energies (48 atoms, 24 k-points, bands at 4 k-points): 23 s on 16 vCPUs (AMD EPYC).", "Our DFT code, r²SCAN DFPT Γ-point phonons, permittivity and Born charges with their ground state (48 atoms, 24 k-points, further k-points of its own for the field's response): 8.5 min on 16 vCPUs (AMD EPYC).", "pydefect, finite-size charge corrections, 21 runs: 2 to 9 s each on 4 vCPUs, summing to 73 s.", "Its runs, timed or not, include those on the perfect crystal, and any on an element, but not those behind its hull of competing phases."]}}